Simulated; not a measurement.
{"series": "Ions by the loss of AsH3 from M(AsH3), in the gas", "what_changes": "the central atom, M", "about": "These values are gathered from the members' own records, and the series may have further members that aren't given here. A pair of members is compared in the methods that have both. The methods disagree on it if two put it in opposite orders, each by more than any stated margin, and it's otherwise too close to tell if one is within that margin. Signs are counted likewise. A percentage is null where the mean size is within the margin. Agreement between methods doesn't show that they're right.", "quantities": [{"quantity": "the threshold at 0 K of dissociative ionisation, in eV", "methods_and_checks": ["A threshold is the least energy that an electron has to bring for the parts at rest, with no barrier or resonance calculated, and a negative one means that the step gives out energy. Single points in PySCF, in a triple-zeta basis with diffuse functions (quadruple zeta for CCSD(T)), on ωB97X-D3(BJ) structures, with a shared spin–orbit shift and, unless the value is vertical, zero-point energy. A member may never have been made. Each ion has the lowest form that any start reached. Other isomers weren't searched for, and may lie lower. The check that follows covers only the members that are marked as within it. On 16 measured thresholds of dissociative ionisation (of halomethanes, three hydrides and three carbonyls), ωB97M-V is off by a mean of 0.25 eV (2.1%), which passes the limit of 3% that was set beforehand, as do its trends."], "members": [{"member": "e⁻ + B(AsH3) → B⁺ + AsH3 + 2 e⁻", "ωB97M-V": 8.43, "PBE0-D3(BJ)": 9.11, "r²SCAN-D4": 9.24, "B2GP-PLYP-D3(BJ)": 8.68, "CCSD(T)": 8.41}, {"member": "e⁻ + Al(AsH3) → Al⁺ + AsH3 + 2 e⁻", "ωB97M-V": 5.81, "PBE0-D3(BJ)": 6.43, "r²SCAN-D4": 6.49, "B2GP-PLYP-D3(BJ)": 6.12, "CCSD(T)": 6.14}, {"member": "e⁻ + Ga(AsH3) → Ga⁺ + AsH3 + 2 e⁻", "ωB97M-V": 6.0, "PBE0-D3(BJ)": 6.29, "r²SCAN-D4": 6.43, "B2GP-PLYP-D3(BJ)": 6.16, "CCSD(T)": 6.07}, {"member": "e⁻ + In(AsH3) → In⁺ + AsH3 + 2 e⁻", "ωB97M-V": 5.73, "PBE0-D3(BJ)": 5.93, "r²SCAN-D4": 6.03, "B2GP-PLYP-D3(BJ)": 5.85, "CCSD(T)": 5.73}], "agreement": {"margin": 0.05, "all methods": {"on_each_member's_sign": {"agree": 4, "disagree": 0}, "on_each_pair's_order": {"agree": 5, "disagree": 1}}, "PBE0-D3(BJ) against ωB97M-V": {"on_each_member's_sign": {"agree": 4, "disagree": 0}, "on_each_pair's_order": {"agree": 5, "disagree": 1}, "mean_difference": 0.447, "mean_absolute_difference_as_percent_of_the_mean_size": 6.9, "mean_absolute_difference_in_changes_between_members_as_percent_of_their_mean_size": 21.4}, "r²SCAN-D4 against ωB97M-V": {"on_each_member's_sign": {"agree": 4, "disagree": 0}, "on_each_pair's_order": {"agree": 5, "disagree": 1}, "mean_difference": 0.555, "mean_absolute_difference_as_percent_of_the_mean_size": 8.5, "mean_absolute_difference_in_changes_between_members_as_percent_of_their_mean_size": 21.5}, "B2GP-PLYP-D3(BJ) against ωB97M-V": {"on_each_member's_sign": {"agree": 4, "disagree": 0}, "on_each_pair's_order": {"agree": 5, "disagree": 0, "too_close_to_tell": 1}, "mean_difference": 0.21, "mean_absolute_difference_as_percent_of_the_mean_size": 3.2, "mean_absolute_difference_in_changes_between_members_as_percent_of_their_mean_size": 8.0}, "CCSD(T) against ωB97M-V": {"on_each_member's_sign": {"agree": 4, "disagree": 0}, "on_each_pair's_order": {"agree": 5, "disagree": 1}, "mean_difference": 0.095, "mean_absolute_difference_as_percent_of_the_mean_size": 1.6, "mean_absolute_difference_in_changes_between_members_as_percent_of_their_mean_size": 13.5}}}, {"quantity": "the threshold at 0 K of dissociative attachment, with the electron on what remains, in eV", "methods_and_checks": ["A threshold is the least energy that an electron has to bring for the parts at rest, with no barrier or resonance calculated, and a negative one means that the step gives out energy. Single points in PySCF, in a triple-zeta basis with diffuse functions (quadruple zeta for CCSD(T)), on ωB97X-D3(BJ) structures, with a shared spin–orbit shift and, unless the value is vertical, zero-point energy. A member may never have been made. Each ion has the lowest form that any start reached. Other isomers weren't searched for, and may lie lower. Thresholds of attachment aren't checked against measurements."], "members": [{"member": "e⁻ + B(AsH3) → B⁻ + AsH3", "ωB97M-V": -0.14, "PBE0-D3(BJ)": 0.0, "r²SCAN-D4": -0.09, "B2GP-PLYP-D3(BJ)": -0.01, "CCSD(T)": -0.07}, {"member": "e⁻ + Al(AsH3) → Al⁻ + AsH3", "ωB97M-V": -0.17, "PBE0-D3(BJ)": -0.16, "r²SCAN-D4": -0.26, "B2GP-PLYP-D3(BJ)": -0.06, "CCSD(T)": -0.26}, {"member": "e⁻ + Ga(AsH3) → Ga⁻ + AsH3", "note": "One determinant may give only part of the spin–orbit lowering of the free Ga⁻, so thresholds that produce it may be too high.", "ωB97M-V": -0.09, "PBE0-D3(BJ)": -0.08, "r²SCAN-D4": -0.15, "B2GP-PLYP-D3(BJ)": 0.04, "CCSD(T)": -0.15}, {"member": "e⁻ + In(AsH3) → In⁻ + AsH3", "note": "One determinant may give only part of the spin–orbit lowering of the free In⁻, so thresholds that produce it may be too high.", "ωB97M-V": -0.27, "PBE0-D3(BJ)": -0.27, "r²SCAN-D4": -0.33, "B2GP-PLYP-D3(BJ)": -0.12, "CCSD(T)": -0.32}], "agreement": {"margin": 0.05, "all methods": {"on_each_member's_sign": {"agree": 2, "disagree": 0, "too_close_to_tell": 2}, "on_each_pair's_order": {"agree": 4, "disagree": 0, "too_close_to_tell": 2}}, "PBE0-D3(BJ) against ωB97M-V": {"on_each_member's_sign": {"agree": 3, "disagree": 0, "too_close_to_tell": 1}, "on_each_pair's_order": {"agree": 4, "disagree": 0, "too_close_to_tell": 2}, "mean_difference": 0.04, "mean_absolute_difference_as_percent_of_the_mean_size": 23.9, "mean_absolute_difference_in_changes_between_members_as_percent_of_their_mean_size": 73.7}, "r²SCAN-D4 against ωB97M-V": {"on_each_member's_sign": {"agree": 4, "disagree": 0}, "on_each_pair's_order": {"agree": 4, "disagree": 0, "too_close_to_tell": 2}, "mean_difference": -0.04, "mean_absolute_difference_as_percent_of_the_mean_size": 38.8, "mean_absolute_difference_in_changes_between_members_as_percent_of_their_mean_size": 73.7}, "B2GP-PLYP-D3(BJ) against ωB97M-V": {"on_each_member's_sign": {"agree": 2, "disagree": 0, "too_close_to_tell": 2}, "on_each_pair's_order": {"agree": 4, "disagree": 0, "too_close_to_tell": 2}, "mean_difference": 0.13, "mean_absolute_difference_as_percent_of_the_mean_size": 77.6, "mean_absolute_difference_in_changes_between_members_as_percent_of_their_mean_size": 21.1}, "CCSD(T) against ωB97M-V": {"on_each_member's_sign": {"agree": 4, "disagree": 0}, "on_each_pair's_order": {"agree": 4, "disagree": 0, "too_close_to_tell": 2}, "mean_difference": -0.0325, "mean_absolute_difference_as_percent_of_the_mean_size": 40.3, "mean_absolute_difference_in_changes_between_members_as_percent_of_their_mean_size": 86.0}}}]}